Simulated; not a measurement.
{"series": "Guests making the same hops into vacancies of amorphous Pd₈₀Si₂₀, in which only the guest changes", "guest": "Pd", "host": "amorphous Pd₈₀Si₂₀", "what": "One Pd atom on a site of Pd, hopping into a vacancy of that site's element beside it. A real glass needn't diffuse by vacancies, which can close up, above all when it's warm.", "method": "Plane-wave PAW DFT in our DFT code, in neutral cells at the host's own lattice, with a Gaussian smearing of 0.1 eV and no vibrational terms. r²SCAN relaxed the atoms to about 0.025 eV/Å, and ran climbing-image elastic bands to 0.06, at the one k-point (¼, ¼, ¼) and without the program's default test that a top has only one unstable direction. Its energies are single points with a search for lower electronic states, on a shifted 2×2×2 mesh, with a smooth cutoff centred on 510 eV, and are extrapolated to no smearing. PBEsol and RPBE have the same structures, scaled to the host's volume in that functional, with no relaxation or search of their own, so a very low barrier can come out negative. They start from r²SCAN's state, or for a foreign guest from V to Ni afresh, with a moment on it.", "search": "The learned potential PET-MAD-S 1.6 tried 24 random vacancies, each with up to three of its nearest like atoms. 17 stayed open at both ends of a hop with a barrier, and each took its easiest such hop. r²SCAN ran 12 of them for the host's own atom, and these are among those that it confirmed. So they aren't a fair sample of all its sites, and probably favour that atom over a guest. A guest starts from that atom's band. The potential also relaxed three bowed paths for it, and r²SCAN ran the lowest that went another way, if that was about as low. Other neighbours' hops, and the vacancy's way back round the guest, weren't tried.", "definitions": "The substitution energy is that of exchanging a host atom for the guest, with both elements as reservoirs. It and the binding count from any lower state to which the host relaxed once its atom was put back (host_settled_by_eV). A vacancy's formation energy is against its own element too. The binding is positive where the guest makes the vacancy cheaper to form. The barrier is the path's top over its start. The activation over the host's own atom is the guest's barrier, less that atom's on the same hop and less the binding. An element's reference is its crystal, relaxed in each functional: face-centred cubic Pd (μB an atom: 0.4 in r²SCAN, 0.2 in PBEsol, 0.4 in RPBE, though the real metal is no magnet). A rate is (kT/h) exp(−barrier/kT), with that prefactor assumed, for a guest that is already at the start. It ignores the hop back, and so is no rate of diffusion. Neighbours lie within 0.45 Å of the sum of the two covalent radii. Charges and volumes are Bader's, and are null where the program warned of unstable basins at or beside the guest, and for Be, whose charges proved erratic. Moments are Hirshfeld's, and in a host that is otherwise no magnet a small one on the cell alone may be an artefact. atoms_near lists those within 3.6 Å of the guest, by their x, y and z from it in Å. band is at the one k-point, and gives each image's distance of the guest from its start in Å, and its energy in eV. Of the other bands, an unfinished one was usually stopped as too high, so its top is no saddle, and one to no well ends under 0.05 eV below its top. band's_warnings are the program's own codes. estimated_change_at_a_relaxed_volume_eV comes from the pressures and the bulk modulus, and isn't included in any value.", "lab_check": "This missed its check. In 16 cases in Pd–Cu–Si and Fe–Ni–B glasses, changes between guests in the main method's mean activation over the host's own atom were set against those in measured activation energies of diffusion (as tabulated by Faupel et al., Rev. Mod. Phys., 2003). They were off by a mean of 0.92 eV, or 105% of their measured size, and 20 of the 45 over 0.3 eV had the right sign. No barrier, binding, substitution energy or vacancy's energy was checked by itself.", "known_errors": "Sites differ, and one guest's barriers in one host scatter by a median 60% of their mean. A missed path leaves a barrier too high. Twice as many bowed paths from another seed moved 48 barriers by a mean of 0.000 eV (0.0% of their mean size). Going from the one k-point to the mesh moved 1309 barriers of voids and vacancies by a mean of 0.05 eV (5% of their mean size), and a 3×3×3 mesh then moved 16 voids' barriers by a mean of 0.02 eV (1% of their mean size). VASP's r²SCAN, on the same structures, differed from 23 barriers by a mean of 0.005 eV (0.5% of their mean size). The test of a top's order left 13 voids' barriers unchanged, 12 of them in metallic glasses. Three more, in trial cells of nitrides, gave no comparison, as the repeat found a lower start. No larger cell was tried.", "the_host": {"cells": "3 periodic cells with no surface, chosen from four or five for a low energy and no strong Bragg peak, though so small a cell can be partly ordered or demixed. Learned potentials quenched them from the melt (NEP89, under 1 GPa, at about 2 and 8 K/ps). The learned PET-MAD-S 1.6 annealed each briefly and kept whichever of 490 or more local disturbances, swaps of unlike atoms among them, lowered it, and r²SCAN relaxed it to about zero stress. Such a glass can still settle further, and a deposited film can be more porous, less pure or crystalline.", "atoms_in_a_cell": {"Pd": 80, "Si": 20}, "in_r²SCAN_without_spin": {"density_g_cm3": 10.2, "one_cell's_rough_bulk_modulus_GPa": 170, "states_at_the_Fermi_level_per_eV_and_atom": 0.42, "mean_Bader_charges_e": {"Pd": -0.27, "Si": 1.08}}}, "over_the_hops": {"on_Pd_sites": {"barrier_eV": {"count": 4, "mean": {"r²SCAN": 0.32, "PBEsol": 0.26, "RPBE": 0.31}, "r²SCAN's_range": [0.18, 0.45], "r²SCAN's_standard_error": 0.06, "methods'_agreement_beyond_0.05_eV": {"on_each_member's_sign": {"agree": 4, "disagree": 0}, "on_each_pair's_order": {"agree": 3, "disagree": 1, "too_close_to_tell": 2}}}}}, "hops": [{"hop": 1, "cell": 1, "between_sites_of": "Pd", "barrier_eV": {"r²SCAN": 0.18, "PBEsol": 0.19, "RPBE": 0.17}, "end_over_start_eV": {"r²SCAN": 0.01, "PBEsol": 0.08, "RPBE": 0.02}, "vacancy's_formation_energy_with_no_guest_eV": {"PBEsol": 1.27, "RPBE": 0.98}, "log10_of_the_hop's_rate_per_s": {"100 °C": {"r²SCAN": 10.5, "PBEsol": 10.3, "RPBE": 10.6, "spread": 0.3}, "400 °C": {"r²SCAN": 11.8, "PBEsol": 11.7, "RPBE": 11.9, "spread": 0.2}}, "in_r²SCAN": {"at_the_start": {"neighbours": {"Pd": {"count": 9, "shortest_Å": 2.67, "mean_Å": 2.86}, "Si": {"count": 1, "shortest_Å": 2.32, "mean_Å": 2.32}}, "charge_e": -0.28, "volume_Å³": 17.6, "moment_μB": 0.0, "atoms_near": "Si 2.18 -0.77 -0.06; Pd 0.32 -2.01 1.73; Pd 0.06 2.06 -1.72; Pd -0.89 -2.54 -0.73; Pd -1.67 2.16 0.67; Pd -0.89 -0.51 -2.66; Pd -1.05 0.25 2.66; Pd 1.95 0.05 -2.28; Pd 2.09 0.20 2.19; Pd 2.44 1.82 -0.17; Pd 0.71 2.66 1.82; Pd -2.45 -1.98 1.47; Si -2.35 2.00 -1.62"}, "at_the_top": {"neighbours": {"Pd": {"count": 8, "shortest_Å": 2.71, "mean_Å": 2.82}, "Si": {"count": 2, "shortest_Å": 2.61, "mean_Å": 2.71}}, "charge_e": -0.1, "volume_Å³": 17.4, "moment_μB": 0.0, "atoms_near": "Si -1.35 1.88 -1.19; Pd -0.80 2.35 1.08; Pd 0.18 -0.68 -2.62; Pd 1.04 2.03 -1.50; Pd 1.16 -1.72 1.78; Pd 0.03 -2.69 -0.57; Si 2.71 -0.76 0.15; Pd -0.30 0.34 2.89; Pd -1.61 -1.88 1.63; Pd -2.54 -0.06 -1.76; Si -2.44 -2.26 -0.48; Pd 2.89 0.05 -2.04"}, "moving_most_across_the_top": "the guest", "at_the_end": {"neighbours": {"Pd": {"count": 8, "shortest_Å": 2.73, "mean_Å": 2.85}, "Si": {"count": 2, "shortest_Å": 2.45, "mean_Å": 2.5}}, "charge_e": -0.19, "volume_Å³": 17.1, "moment_μB": 0.0}, "jump_Å": 2.28, "neighbours_left_behind": 7, "other_atoms_that_moved_over_1_Å": [], "band": [[0.0, 0.0], [0.1, 0.05], [0.9, 0.18], [1.6, -0.02], [1.9, 0.0], [2.2, -0.05], [2.3, -0.1]], "moved_with_spin": false, "rise_in_the_cell's_pressure_from_start_to_top_GPa": -0.02, "estimated_change_at_a_relaxed_volume_eV": {"barrier": 0.0}}}, {"hop": 2, "cell": 1, "between_sites_of": "Pd", "barrier_eV": {"r²SCAN": 0.32, "PBEsol": 0.11, "RPBE": 0.32}, "end_over_start_eV": {"r²SCAN": -0.17, "PBEsol": -0.1, "RPBE": -0.15}, "vacancy's_formation_energy_with_no_guest_eV": {"r²SCAN": 1.43, "PBEsol": 1.51, "RPBE": 1.29}, "log10_of_the_hop's_rate_per_s": {"100 °C": {"r²SCAN": 8.5, "PBEsol": 11.5, "RPBE": 8.6, "spread": 3.0}, "400 °C": {"r²SCAN": 10.7, "PBEsol": 12.4, "RPBE": 10.8, "spread": 1.7}}, "in_r²SCAN": {"at_the_start": {"neighbours": {"Pd": {"count": 9, "shortest_Å": 2.76, "mean_Å": 2.85}, "Si": {"count": 2, "shortest_Å": 2.48, "mean_Å": 2.64}}, "charge_e": -0.14, "volume_Å³": 17.3, "moment_μB": 0.0, "atoms_near": "Si -0.41 0.82 -2.30; Pd -0.37 -1.82 2.05; Pd 1.88 -0.33 -2.02; Pd -1.55 2.27 -0.47; Si 0.21 -2.79 -0.02; Pd 2.18 -1.69 0.64; Pd -0.53 -1.84 -2.14; Pd 2.68 0.91 0.54; Pd 0.81 0.51 2.72; Pd 1.27 2.23 -1.32; Pd -2.57 -0.11 -1.57; Pd 0.99 2.83 1.25; Pd -2.33 -2.33 0.14"}, "at_the_top": {"neighbours": {"Pd": {"count": 10, "shortest_Å": 2.71, "mean_Å": 2.99}, "Si": {"count": 2, "shortest_Å": 2.55, "mean_Å": 2.59}}, "charge_e": -0.13, "volume_Å³": 16.8, "moment_μB": 0.0, "atoms_near": "Si -2.30 0.90 0.64; Si 0.05 0.61 -2.56; Pd -1.22 2.18 -1.06; Pd 0.11 -2.08 1.80; Pd 1.62 0.10 2.43; Pd -2.14 -0.35 -1.98; Si -0.14 1.58 2.58; Pd 1.26 2.56 1.04; Si 0.61 -2.98 -0.33; Pd 2.22 -0.42 -2.10; Pd -1.91 -2.42 -0.18; Pd 1.60 2.15 -1.57; Pd 2.53 -1.78 0.36; Pd -0.05 -2.00 -2.46; Pd 3.12 0.83 0.23; Pd -1.78 -0.37 2.99"}, "moving_most_across_the_top": "Si, 3.0 Å from the guest", "at_the_end": {"neighbours": {"Pd": {"count": 7, "shortest_Å": 2.73, "mean_Å": 2.92}, "Si": {"count": 2, "shortest_Å": 2.37, "mean_Å": 2.39}}, "charge_e": -0.33, "volume_Å³": 18.8, "moment_μB": 0.0}, "jump_Å": 2.3, "neighbours_left_behind": 8, "other_atoms_that_moved_over_1_Å": [], "band": [[0.0, 0.0], [0.1, 0.17], [0.4, 0.2], [0.6, 0.29], [0.7, 0.17], [1.4, 0.15], [2.0, -0.09], [2.3, -0.17]], "moved_with_spin": false, "rise_in_the_cell's_pressure_from_start_to_top_GPa": -0.71, "estimated_change_at_a_relaxed_volume_eV": {"barrier": -0.04}}}, {"hop": 3, "cell": 2, "between_sites_of": "Pd", "barrier_eV": {"r²SCAN": 0.32, "PBEsol": 0.37, "RPBE": 0.31}, "end_over_start_eV": {"r²SCAN": -0.61, "PBEsol": -0.59, "RPBE": -0.55}, "vacancy's_formation_energy_with_no_guest_eV": {"r²SCAN": 1.72, "PBEsol": 1.92, "RPBE": 1.55}, "log10_of_the_hop's_rate_per_s": {"100 °C": {"r²SCAN": 8.5, "PBEsol": 7.9, "RPBE": 8.7, "spread": 0.8}, "400 °C": {"r²SCAN": 10.7, "PBEsol": 10.4, "RPBE": 10.8, "spread": 0.4}}, "in_r²SCAN": {"at_the_start": {"neighbours": {"Pd": {"count": 9, "shortest_Å": 2.66, "mean_Å": 2.83}, "Si": {"count": 2, "shortest_Å": 2.34, "mean_Å": 2.41}}, "charge_e": -0.3, "volume_Å³": 16.6, "moment_μB": 0.0, "atoms_near": "Si 1.51 -1.65 0.70; Si -1.28 1.03 1.87; Pd 0.31 0.62 -2.57; Pd -0.21 -1.28 2.41; Pd 0.55 2.54 0.99; Pd -2.53 -0.82 0.88; Pd -2.11 -0.45 -1.81; Pd 2.09 -1.22 -1.51; Pd -1.81 2.21 -0.35; Pd 2.26 0.36 1.89; Pd 2.48 1.41 -0.83; Si 0.39 2.61 -1.39"}, "at_the_top": {"neighbours": {"Pd": {"count": 6, "shortest_Å": 2.67, "mean_Å": 2.79}, "Si": {"count": 3, "shortest_Å": 2.31, "mean_Å": 2.54}}, "charge_e": -0.35, "volume_Å³": 17.7, "moment_μB": 0.0, "atoms_near": "Si 1.94 -0.93 0.84; Si -1.33 -1.83 1.12; Pd -2.01 0.39 -1.71; Pd 0.07 -0.39 2.66; Pd -2.42 0.27 1.17; Pd 0.52 1.47 -2.25; Pd 2.37 -0.33 -1.40; Si -0.74 1.78 1.99; Pd -1.43 2.82 -0.18; Pd -0.06 -0.99 -3.16; Pd 2.38 1.17 2.01; Pd 0.65 -2.98 1.72; Pd 2.74 2.24 -0.64"}, "moving_most_across_the_top": "the guest", "at_the_end": {"neighbours": {"Pd": {"count": 9, "shortest_Å": 2.81, "mean_Å": 2.98}, "Si": {"count": 2, "shortest_Å": 2.37, "mean_Å": 2.4}}, "charge_e": -0.31, "volume_Å³": 17.8, "moment_μB": 0.0}, "jump_Å": 2.54, "neighbours_left_behind": 7, "other_atoms_that_moved_over_1_Å": [], "band": [[0.0, 0.0], [0.1, 0.04], [0.3, 0.15], [0.9], [1.3, 0.13], [1.7, -0.16], [2.1, -0.46], [2.4, -0.64], [2.5, -0.67]], "moved_with_spin": false, "rise_in_the_cell's_pressure_from_start_to_top_GPa": 0.07, "estimated_change_at_a_relaxed_volume_eV": {"barrier": 0.0}}}, {"hop": 4, "cell": 3, "between_sites_of": "Pd", "barrier_eV": {"r²SCAN": 0.45, "PBEsol": 0.36, "RPBE": 0.44}, "end_over_start_eV": {"r²SCAN": 0.0, "PBEsol": -0.15, "RPBE": 0.05}, "vacancy's_formation_energy_with_no_guest_eV": {"r²SCAN": 1.2, "PBEsol": 1.44, "RPBE": 1.07}, "log10_of_the_hop's_rate_per_s": {"100 °C": {"r²SCAN": 6.8, "PBEsol": 8.0, "RPBE": 6.9, "spread": 1.2}, "400 °C": {"r²SCAN": 9.8, "PBEsol": 10.5, "RPBE": 9.8, "spread": 0.7}}, "in_r²SCAN": {"at_the_start": {"neighbours": {"Pd": {"count": 8, "shortest_Å": 2.74, "mean_Å": 2.91}, "Si": {"count": 3, "shortest_Å": 2.4, "mean_Å": 2.42}}, "charge_e": -0.41, "volume_Å³": 17.5, "moment_μB": 0.0, "atoms_near": "Si -1.89 0.00 1.47; Si -0.33 1.29 -2.01; Si 1.96 -0.98 1.12; Pd 0.11 -0.98 2.55; Pd -2.06 -0.97 -1.60; Pd 2.48 0.77 -1.10; Pd -2.25 1.81 -0.44; Pd 0.62 -0.76 -2.78; Pd 0.39 2.90 -0.43; Pd 2.10 1.49 1.53; Pd -0.71 2.22 2.03; Pd 2.48 -2.07 -0.99; Pd -2.11 -2.44 1.52"}, "at_the_top": {"neighbours": {"Pd": {"count": 8, "shortest_Å": 2.72, "mean_Å": 2.94}, "Si": {"count": 2, "shortest_Å": 2.38, "mean_Å": 2.52}}, "volume_Å³": 17.7, "moment_μB": 0.0, "atoms_near": "Si 1.99 0.41 1.25; Si -1.78 1.34 1.45; Pd -2.18 0.45 -1.57; Pd 0.13 0.57 2.69; Pd 0.61 0.56 -2.71; Pd 2.63 -0.73 -0.88; Pd -2.08 -1.07 1.77; Si -0.25 2.49 -1.67; Pd 0.72 -2.06 2.16; Pd -2.12 -2.19 -0.80; Pd 2.26 2.05 -0.89; Si -1.01 -1.36 -2.78; Pd 0.88 -2.54 -2.18; Si -1.05 -3.11 1.14"}, "moving_most_across_the_top": "the guest", "at_the_end": {"neighbours": {"Pd": {"count": 9, "shortest_Å": 2.7, "mean_Å": 2.87}, "Si": {"count": 3, "shortest_Å": 2.45, "mean_Å": 2.61}}, "charge_e": -0.22, "volume_Å³": 16.2, "moment_μB": 0.0}, "jump_Å": 2.44, "neighbours_left_behind": 7, "other_atoms_that_moved_over_1_Å": [], "band": [[0.0, 0.0], [0.4, 0.09], [0.8, 0.28], [1.4, 0.42], [1.9, 0.3], [2.3, 0.1], [2.4, 0.0], [2.4, -0.03]], "moved_with_spin": false, "rise_in_the_cell's_pressure_from_start_to_top_GPa": -0.39, "estimated_change_at_a_relaxed_volume_eV": {"barrier": -0.01}}}], "run_times": ["r²SCAN relaxations and elastic bands in our DFT code, for a hop into a vacancy, 4 runs (99 atoms): 26 to 36 s each on one H200.", "searches for lower electronic states, and single points in r²SCAN, PBEsol and RPBE, in our DFT code, 4 runs (99 atoms): 2,471 to 2,570 s each on 16 vCPUs (AMD EPYC, Intel Xeon).", "r²SCAN relaxation of an element's crystal in our DFT code (1 atoms): 9 s on 8 vCPUs (AMD EPYC).", "PBEsol relaxation of an element's crystal in our DFT code (1 atoms): 9 s on 8 vCPUs (AMD EPYC).", "RPBE relaxation of an element's crystal in our DFT code (1 atoms): 8 s on 8 vCPUs (AMD EPYC).", "searches for lower electronic states, and single points in r²SCAN, PBEsol and RPBE, in our DFT code, 2 runs (100 atoms): 31 to 34 s each on one H200.", "searches for lower electronic states, and single points in r²SCAN, PBEsol and RPBE, in our DFT code (100 atoms): 33 s on one H100."]}